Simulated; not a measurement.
{"subject": "Diffusion of Ru along the Σ5 (210)[001] symmetric tilt boundary of Al (fcc)", "series": ["Solutes and the host's own atoms diffusing along the Σ5 (210)[001] symmetric tilt boundary of Al (fcc), in which the moving element changes", "Diffusion of Ru along grain boundaries of Al (fcc), in which the boundary changes", "Diffusion of Ru along the Σ5 (210)[001] symmetric tilt boundary of metals, in which the host changes"], "method": "Plane-wave PAW r²SCAN, at a cutoff of 450 eV, with no spin–orbit coupling, zero-point energy, tunnelling or entropy. The periodic cell has 160 sites and one defect, 8.9 Å from its images. Its size is fixed, as are the atoms at its second boundary, 14.8 Å away. The perfect crystal's cell has 108 sites, and meshes that are about as dense. A learned potential proposed the defect's forms and the hops between them, some of several atoms at once, within about 4.5 Å of the boundary. An optimiser of ours then relaxed on r²SCAN's forces the forms that might be lowest, and the forms and saddles of the lowest routes, aiming at 0.03 eV/Å, on 4 k-points and with a Gaussian smearing of 0.25 eV. Those runs had no spin. It passed by those of the host's hops that the potential, corrected by the case's DFT results, put about 0.3 eV or more under their route's top. Hops in which atoms pass from site to site in a ring round the cell were left out. Each relaxed hop was traced from end to end, in steps that move no atom by more than about 1 Å, so a short one may have no points but its ends and its top. No frequencies were calculated. Each energy is a single point on 21 k-points, with a search for lower electronic states, extrapolated from a smearing of 0.15 eV. There the program solves a few k-points and interpolates to the rest, and the search's trials take a coarser mesh. The other methods are such single points on r²SCAN's deciding structures, on 21 k-points, scaled to their own volume of Al: PBEsol (360 eV, lengths × 1.0048) and RPBE (360 eV, lengths × 1.0177). Lengths, charges and moments are r²SCAN's. A route is a chain of hops that carries Ru on without end, at least partly along the named direction, and its migration barrier is its highest point over that defect's lowest form. A guest and its vacancy or extra atom travel together, within about half the cell's width, so routes on which they part are left out. Each activation energy counts from the lowest state in its own cell, so where the boundary binds the mover it can have a higher one than the crystal and still carry more. An activation energy adds the cost of forming that defect from the lowest state of Ru in the same cell, with the host's atoms taken from or given to the perfect crystal.", "known_errors": "In random cases without a gap, a second search, twice as hard and on another potential, changed the easiest direction's value by 0.03 eV on average (2% of the mean value), and by over 0.1 eV in 4 of 32, and the other direction's by 0.02 eV on average (1% of the mean value), and by over 0.1 eV in 3 of 32. In tests, mostly of metals' grain boundaries, a new search in a cell of about twice the area changed the easiest direction's value by 0.15 eV on average (8% of the mean value), and by over 0.1 eV in 7 of 12, and the other direction's by 0.13 eV on average (6% of the mean value), and by over 0.1 eV in 3 of 11. One ordered boundary or interface at 0 K isn't a real one, which is more disordered and has many routes.", "lab_check": "This sort missed its lab check, of activation energies in metals. Differences between guests in one metal were off by 0.41 eV, or 148% of their measured size. Differences between metals' self-diffusion were off by 0.50 eV, or 54% of their measured size. Most guests' measurements are of the triple product, which includes segregation, and were compared with the route's top over the guest in the perfect crystal. The median of three of our higher-energy boundaries stood for a polycrystal. Each was taken in its easiest direction, though a real polycrystal needs the harder ones too.", "clean_boundary": {"method": "r²SCAN", "crystal": "fcc", "sigma": 5, "disorientation_deg": 36.87, "energy_J_m2": 0.65, "excess_volume_A": 0.49, "work_of_separation_J_m2": 1.67, "roomiest_hole_radius_A": 2.34, "roomiest_hole_radius_in_the_bulk_A": 2.0, "repeat_in_coincidence_cells": 1, "found_by": "A search of 1,592 trials on interatomic potentials, ranked by the learned PET-MAD, varied the grains' slide, the boundary's number of atoms and its repeat, at the crystal's composition. r²SCAN relaxed the lowest candidates, and this is the lowest of those that ended soundly, or the simplest that ties with it."}, "doubts": ["Some of these results are doubtful; see the notes after them."], "in_the_perfect_crystal": [{"defect": "Ru on a site", "searched": {"PET-MAD": {"starts": 5, "forms": 1}, "r²SCAN": {"forms": 1}}, "forms": [{"form": "A", "Ru": {"neighbours_A": {"Al": [2.75, 2.75, 2.75, 2.75, 2.75, 2.75, 2.75, 2.75, 2.75, 2.75, 2.75, 2.75]}, "next_atom_beyond_those_A": 4.02, "Voronoi_volume_A3": 14.7, "from_the_nearest_Al_site_A": 0.0}, "over_the_lowest_form_eV": {"r²SCAN": 0.0}}], "lowest_form_over_the_lowest_state_of_Ru_here_eV": {"r²SCAN": 0.0, "PBEsol": 0.0, "RPBE": 0.0}}, {"defect": "Ru in place of Al, with one Al vacancy", "searched": {"PET-MAD": {"starts": 20, "forms": 5, "paths": 9}, "r²SCAN": {"forms": 4, "paths": 1}}, "forms": [{"form": "A", "Ru": {"neighbours_A": {"Al": [2.74, 2.74, 2.74, 2.74, 2.75, 2.75, 2.76, 2.76, 2.76, 2.76, 2.77, 2.78]}, "next_atom_beyond_those_A": 4.01, "Voronoi_volume_A3": 14.8, "from_the_nearest_Al_site_A": 0.03}, "emptiest_Al_site_before_it_was_emptied": {"neighbours_A": {"Al": [2.82, 2.82, 2.82, 2.82, 2.82, 2.82, 2.82, 2.82, 2.82, 2.82, 2.82, 2.82]}, "next_atom_beyond_those_A": 3.99, "Voronoi_volume_A3": 15.9}, "nearest_atom_to_that_site_now_A": 2.78, "Ru_to_that_A": 5.62, "over_the_lowest_form_eV": {"r²SCAN": 0.0}}, {"form": "B", "Ru": {"neighbours_A": {"Al": [2.71, 2.72, 2.72, 2.73, 2.75, 2.75, 2.76, 2.76, 2.78, 2.78, 2.78, 2.79]}, "next_atom_beyond_those_A": 4.01, "Voronoi_volume_A3": 14.7, "from_the_nearest_Al_site_A": 0.06}, "emptiest_Al_site_before_it_was_emptied": {"neighbours_A": {"Al": [2.82, 2.82, 2.82, 2.82, 2.82, 2.82, 2.82, 2.82, 2.82, 2.82, 2.82, 2.82]}, "next_atom_beyond_those_A": 3.99, "Voronoi_volume_A3": 15.9}, "nearest_atom_to_that_site_now_A": 2.73, "Ru_to_that_A": 3.93, "over_the_lowest_form_eV": {"r²SCAN": 0.05}}, {"form": "C", "Ru": {"neighbours_A": {"Al": [2.64, 2.68, 2.68, 2.69, 2.69, 2.73, 2.73, 2.73, 2.74, 2.75, 2.76]}, "next_atom_beyond_those_A": 3.93, "Voronoi_volume_A3": 14.9, "from_the_nearest_Al_site_A": 0.15}, "emptiest_Al_site_before_it_was_emptied": {"neighbours_A": {"Al": [2.82, 2.82, 2.82, 2.82, 2.82, 2.82, 2.82, 2.82, 2.82, 2.82, 2.82, 2.82]}, "next_atom_beyond_those_A": 3.99, "Voronoi_volume_A3": 15.9}, "nearest_atom_to_that_site_now_A": 2.65, "Ru_to_that_A": 2.97, "over_the_lowest_form_eV": {"r²SCAN": 0.08}}, {"form": "D", "Ru": {"neighbours_A": {"Al": [2.74, 2.74, 2.74, 2.74, 2.75, 2.75, 2.75, 2.75, 2.76, 2.76, 2.76, 2.76]}, "next_atom_beyond_those_A": 4.01, "Voronoi_volume_A3": 14.7, "from_the_nearest_Al_site_A": 0.01}, "emptiest_Al_site_before_it_was_emptied": {"neighbours_A": {"Al": [2.82, 2.82, 2.82, 2.82, 2.82, 2.82, 2.82, 2.82, 2.82, 2.82, 2.82, 2.82]}, "next_atom_beyond_those_A": 3.99, "Voronoi_volume_A3": 15.9}, "nearest_atom_to_that_site_now_A": 2.76, "Ru_to_that_A": 6.32, "over_the_lowest_form_eV": {"r²SCAN": 0.08}}], "lowest_form_over_the_lowest_state_of_Ru_here_eV": {"r²SCAN": 0.71, "PBEsol": 0.74, "RPBE": 0.62}, "main_hops": [{"hop": 1, "between_forms": ["C", "C"], "atoms_that_move_A": [["Ru", 3.12]], "Ru_at_the_top": {"neighbours_A": {"Al": [2.4, 2.4, 2.51, 2.51, 2.63, 2.64]}, "next_atom_beyond_those_A": 3.45, "Voronoi_volume_A3": 17.9}, "top_over_its_two_ends_eV": {"r²SCAN": [2.05, 2.05]}, "top_over_the_lowest_form_eV": {"r²SCAN": 2.13}}], "lowest_route_in_any_direction": {"hops_in_a_repeat": 4, "repeat_A": 2.83, "highest_hop": 1, "migration_barrier_eV": {"r²SCAN": 2.13, "PBEsol": 1.92, "RPBE": 1.76}}}, {"defect": "Ru as an interstitial, or on a site beside an interstitial Al atom", "searched": {"PET-MAD": {"starts": 69, "forms": 7, "paths": 251}, "r²SCAN": {"forms": 1, "paths": 4, "further_tops_looked_at": 15}}, "forms": [{"form": "A", "Ru": {"neighbours_A": {"Al": [2.31, 2.39, 2.39, 2.39, 2.4, 2.57, 2.89, 2.89, 2.89, 2.9]}, "next_atom_beyond_those_A": 3.95, "Voronoi_volume_A3": 12.6, "from_the_nearest_Al_site_A": 1.39}, "host_atoms_well_off_their_sites": 1, "over_the_lowest_form_eV": {"r²SCAN": 0.0}}], "lowest_form_over_the_lowest_state_of_Ru_here_eV": {"r²SCAN": 2.21, "PBEsol": 1.76, "RPBE": 1.64}, "main_hops": [{"hop": 1, "between_forms": ["A", "A"], "atoms_that_move_A": [["Ru", 2.95], ["Al", 0.93], ["Al", 0.91]], "Ru_at_the_top": {"neighbours_A": {"Al": [2.25, 2.25, 2.51, 2.51, 2.51, 2.52]}, "next_atom_beyond_those_A": 2.91, "Voronoi_volume_A3": 12.9}, "top_over_its_two_ends_eV": {"r²SCAN": [1.32, 1.32]}, "top_over_the_lowest_form_eV": {"r²SCAN": 1.32}}], "lowest_route_in_any_direction": {"hops_in_a_repeat": 2, "repeat_A": 2.83, "highest_hop": 1, "migration_barrier_eV": {"r²SCAN": 1.32, "PBEsol": 1.28, "RPBE": 1.23}}}], "at_the_boundary": [{"defect": "Ru on a site", "searched": {"PET-MAD": {"starts": 21, "forms": 6}, "r²SCAN": {"forms": 1}}, "forms": [{"form": "A", "Ru": {"height_A": 1.37, "neighbours_A": {"Al": [2.48, 2.49, 2.54, 2.55, 2.57, 2.57, 2.59, 2.62, 2.62]}, "next_atom_beyond_those_A": 3.6, "Voronoi_volume_A3": 13.2, "from_the_nearest_Al_site_A": 0.53}, "host_atoms_well_off_their_sites": 2, "over_the_lowest_form_eV": {"r²SCAN": 0.0}}], "lowest_form_over_the_lowest_state_of_Ru_here_eV": {"r²SCAN": 0.31, "PBEsol": 0.17, "RPBE": 0.16}}, {"defect": "Ru in place of Al, with one Al vacancy", "searched": {"PET-MAD": {"starts": 115, "forms": 162, "paths": 794}, "r²SCAN": {"forms": 17, "paths": 9, "further_tops_looked_at": 44}}, "forms": [{"form": "A", "Ru": {"height_A": 3.28, "neighbours_A": {"Al": [2.47, 2.52, 2.53, 2.54, 2.55, 2.56, 2.56, 2.61, 2.62]}, "next_atom_beyond_those_A": 3.24, "Voronoi_volume_A3": 13.0, "from_the_nearest_Al_site_A": 0.66}, "emptiest_Al_site_before_it_was_emptied": {"height_A": 1.27, "neighbours_A": {"Al": [2.54, 2.73, 2.73, 2.73, 2.76, 2.78, 2.78, 2.94, 2.99, 2.99]}, "next_atom_beyond_those_A": 3.86, "Voronoi_volume_A3": 16.9}, "nearest_atom_to_that_site_now_A": 2.08, "Ru_to_that_A": 4.57, "host_atoms_well_off_their_sites": 9, "over_the_lowest_form_eV": {"r²SCAN": 0.0}}, {"form": "B", "Ru": {"height_A": 1.21, "neighbours_A": {"Al": [2.47, 2.52, 2.53, 2.55, 2.55, 2.56, 2.57, 2.62, 2.62]}, "next_atom_beyond_those_A": 3.23, "Voronoi_volume_A3": 13.0, "from_the_nearest_Al_site_A": 0.36}, "emptiest_Al_site_before_it_was_emptied": {"height_A": 2.91, "neighbours_A": {"Al": [2.73, 2.73, 2.81, 2.82, 2.82, 2.83, 2.83, 2.84, 2.86, 2.86, 2.86, 3.05]}, "next_atom_beyond_those_A": 3.92, "Voronoi_volume_A3": 16.1}, "nearest_atom_to_that_site_now_A": 1.86, "Ru_to_that_A": 4.27, "host_atoms_well_off_their_sites": 9, "over_the_lowest_form_eV": {"r²SCAN": 0.0}}, {"form": "C", "Ru": {"height_A": 1.39, "neighbours_A": {"Al": [2.5, 2.52, 2.53, 2.55, 2.57, 2.59, 2.6, 2.61, 2.65]}, "next_atom_beyond_those_A": 3.47, "Voronoi_volume_A3": 13.4, "from_the_nearest_Al_site_A": 0.58}, "emptiest_Al_site_before_it_was_emptied": {"height_A": 1.27, "neighbours_A": {"Al": [2.54, 2.73, 2.73, 2.73, 2.76, 2.78, 2.78, 2.94, 2.99, 2.99]}, "next_atom_beyond_those_A": 3.86, "Voronoi_volume_A3": 16.9}, "nearest_atom_to_that_site_now_A": 2.12, "Ru_to_that_A": 4.4, "host_atoms_well_off_their_sites": 1, "over_the_lowest_form_eV": {"r²SCAN": 0.07}}, {"form": "D", "Ru": {"height_A": 1.4, "neighbours_A": {"Al": [2.48, 2.48, 2.53, 2.54, 2.58, 2.59, 2.59, 2.62, 2.63]}, "next_atom_beyond_those_A": 3.58, "Voronoi_volume_A3": 13.2, "from_the_nearest_Al_site_A": 0.51}, "emptiest_Al_site_before_it_was_emptied": {"height_A": 1.27, "neighbours_A": {"Al": [2.54, 2.73, 2.73, 2.73, 2.76, 2.78, 2.78, 2.94, 2.99, 2.99]}, "next_atom_beyond_those_A": 3.86, "Voronoi_volume_A3": 16.9}, "nearest_atom_to_that_site_now_A": 2.09, "Ru_to_that_A": 4.86, "over_the_lowest_form_eV": {"r²SCAN": 0.11}}, {"form": "E", "Ru": {"height_A": 0.07, "neighbours_A": {"Al": [2.44, 2.46, 2.47, 2.47, 2.51, 2.7, 2.7, 2.76, 3.04]}, "next_atom_beyond_those_A": 4.16, "Voronoi_volume_A3": 14.6, "from_the_nearest_Al_site_A": 2.28}, "emptiest_Al_site_before_it_was_emptied": {"height_A": 1.27, "neighbours_A": {"Al": [2.54, 2.73, 2.73, 2.73, 2.76, 2.78, 2.78, 2.94, 2.99, 2.99]}, "next_atom_beyond_those_A": 3.86, "Voronoi_volume_A3": 16.9}, "nearest_atom_to_that_site_now_A": 2.13, "Ru_to_that_A": 2.39, "over_the_lowest_form_eV": {"r²SCAN": 0.63}}, {"form": "F", "Ru": {"height_A": 2.21, "neighbours_A": {"Al": [2.59, 2.62, 2.67, 2.68, 2.69, 2.69, 2.71, 2.77, 2.77, 2.78, 2.9]}, "next_atom_beyond_those_A": 3.87, "Voronoi_volume_A3": 14.8, "from_the_nearest_Al_site_A": 0.26}, "emptiest_Al_site_before_it_was_emptied": {"height_A": 1.27, "neighbours_A": {"Al": [2.54, 2.73, 2.73, 2.73, 2.76, 2.78, 2.78, 2.94, 2.99, 2.99]}, "next_atom_beyond_those_A": 3.86, "Voronoi_volume_A3": 16.9}, "nearest_atom_to_that_site_now_A": 1.96, "Ru_to_that_A": 4.43, "host_atoms_well_off_their_sites": 1, "over_the_lowest_form_eV": {"r²SCAN": 0.65}}, {"form": "G", "Ru": {"height_A": 1.55, "neighbours_A": {"Al": [2.48, 2.52, 2.57, 2.57, 2.58, 2.64, 2.65, 2.69, 2.77]}, "next_atom_beyond_those_A": 3.6, "Voronoi_volume_A3": 14.5, "from_the_nearest_Al_site_A": 1.34}, "emptiest_Al_site_before_it_was_emptied": {"height_A": 1.97, "neighbours_A": {"Al": [2.76, 2.78, 2.78, 2.83, 2.83, 2.86, 2.87, 2.88, 2.88, 2.93, 2.93]}, "next_atom_beyond_those_A": 3.93, "Voronoi_volume_A3": 17.5}, "nearest_atom_to_that_site_now_A": 1.61, "Ru_to_that_A": 1.64, "host_atoms_well_off_their_sites": 4, "over_the_lowest_form_eV": {"r²SCAN": 0.7}}], "lowest_form_over_the_lowest_state_of_Ru_here_eV": {"r²SCAN": 0.56, "PBEsol": 0.46, "RPBE": 0.4}, "main_hops": [{"hop": 1, "between_forms": ["D", "E"], "atoms_that_move_A": [["Ru", 2.63], ["Al", 1.66], ["Al", 0.99]], "Ru_at_the_top": {"height_A": 0.97, "neighbours_A": {"Al": [2.42, 2.45, 2.5, 2.57, 2.68, 2.7, 2.78, 2.8, 2.81]}, "next_atom_beyond_those_A": 3.35, "Voronoi_volume_A3": 14.7}, "top_over_its_two_ends_eV": {"r²SCAN": [1.01, 0.48]}, "top_over_the_lowest_form_eV": {"r²SCAN": 1.12}}, {"hop": 2, "between_forms": ["one that isn't listed", "one that isn't listed"], "atoms_that_move_A": [["Ru", 2.21], ["Al", 1.96], ["Al", 1.9], ["Al", 0.81]], "Ru_at_the_top": {"height_A": 1.75, "neighbours_A": {"Al": [2.49, 2.49, 2.49, 2.6, 2.61, 2.67, 2.68, 2.73, 3.04]}, "next_atom_beyond_those_A": 3.45, "Voronoi_volume_A3": 14.7}, "top_over_the_lowest_form_eV": {"r²SCAN": 1.25}}, {"hop": 3, "between_forms": ["G", "F"], "atoms_that_move_A": [["Ru", 1.75], ["Al", 1.67], ["Al", 1.24], ["Al", 1.15], ["Al", 1.12], ["Al", 1.08], ["Al", 1.05]], "Ru_at_the_top": {"height_A": 2.06, "neighbours_A": {"Al": [2.45, 2.5, 2.51, 2.56, 2.58, 2.66, 2.72, 2.74, 2.93]}, "next_atom_beyond_those_A": 3.3, "Voronoi_volume_A3": 14.4}, "top_over_its_two_ends_eV": {"r²SCAN": [0.62, 0.68]}, "top_over_the_lowest_form_eV": {"r²SCAN": 1.32}}], "lowest_route_along_[001]": {"hops_in_a_repeat": 6, "repeat_A": {"[001]": 3.99, "[1-20]": 0.0}, "highest_hop": 1, "migration_barrier_eV": {"r²SCAN": 1.12, "PBEsol": 1.12, "RPBE": 1.05}}, "lowest_route_along_[1-20]": {"hops_in_a_repeat": 12, "repeat_A": {"[001]": 2.0, "[1-20]": 4.47}, "highest_hop": 3, "migration_barrier_eV": {"r²SCAN": 1.32, "PBEsol": 1.28, "RPBE": 1.21}}}, {"defect": "Ru as an interstitial, or on a site beside an interstitial Al atom", "searched": {"PET-MAD": {"starts": 130, "forms": 57, "paths": 864}, "r²SCAN": {"forms": 11, "paths": 15, "further_tops_looked_at": 13}}, "forms": [{"form": "A", "Ru": {"height_A": 0.08, "neighbours_A": {"Al": [2.45, 2.49, 2.53, 2.53, 2.53, 2.55, 2.55, 2.73, 2.73]}, "next_atom_beyond_those_A": 3.09, "Voronoi_volume_A3": 13.1, "from_the_nearest_Al_site_A": 2.24}, "over_the_lowest_form_eV": {"r²SCAN": 0.0}}, {"form": "B", "Ru": {"height_A": 1.35, "neighbours_A": {"Al": [2.52, 2.55, 2.59, 2.61, 2.63, 2.65, 2.68, 2.83, 2.87, 2.91, 3.02]}, "next_atom_beyond_those_A": 3.81, "Voronoi_volume_A3": 14.5, "from_the_nearest_Al_site_A": 0.16}, "Al_atom_farthest_off_a_site": {"height_A": 0.01, "neighbours_A": {"Al": [2.52, 2.54, 2.6, 2.62, 2.63, 2.65, 2.83, 2.84, 3.18, 3.2], "Ru": [2.52]}, "next_atom_beyond_those_A": 4.01, "Voronoi_volume_A3": 14.3, "from_the_nearest_Al_site_A": 2.29}, "Ru_to_that_A": 2.52, "host_atoms_well_off_their_sites": 1, "over_the_lowest_form_eV": {"r²SCAN": 0.66}}, {"form": "C", "Ru": {"height_A": 0.0, "neighbours_A": {"Al": [2.43, 2.43, 2.49, 2.49, 2.71, 2.72, 2.82, 2.82, 2.83, 2.83]}, "next_atom_beyond_those_A": 3.96, "Voronoi_volume_A3": 14.1, "from_the_nearest_Al_site_A": 1.96}, "over_the_lowest_form_eV": {"r²SCAN": 0.99}}, {"form": "D", "Ru": {"height_A": 0.14, "neighbours_A": {"Al": [2.44, 2.44, 2.49, 2.49, 2.51, 2.55, 2.61]}, "next_atom_beyond_those_A": 2.95, "Voronoi_volume_A3": 14.3, "from_the_nearest_Al_site_A": 1.46}, "Al_atom_farthest_off_a_site": {"height_A": 0.07, "neighbours_A": {"Ru": [2.55], "Al": [2.59, 2.62, 2.62, 2.67, 2.69, 2.71, 2.74, 2.89, 3.0, 3.1, 3.13]}, "next_atom_beyond_those_A": 4.28, "Voronoi_volume_A3": 14.7, "from_the_nearest_Al_site_A": 2.16}, "Ru_to_that_A": 2.55, "host_atoms_well_off_their_sites": 2, "over_the_lowest_form_eV": {"r²SCAN": 1.47}}], "lowest_form_over_the_lowest_state_of_Ru_here_eV": {"r²SCAN": 0.0, "PBEsol": 0.0, "RPBE": 0.0}, "main_hops": [{"hop": 1, "between_forms": ["A", "B"], "atoms_that_move_A": [["Ru", 2.48], ["Al", 2.36]], "Ru_at_the_top": {"height_A": 1.01, "neighbours_A": {"Al": [2.48, 2.53, 2.54, 2.54, 2.61, 2.65, 2.69, 2.74, 2.82, 3.14]}, "next_atom_beyond_those_A": 3.51, "Voronoi_volume_A3": 14.2}, "top_over_its_two_ends_eV": {"r²SCAN": [1.28, 0.62]}, "top_over_the_lowest_form_eV": {"r²SCAN": 1.28}}, {"hop": 2, "between_forms": ["D", "one that isn't listed"], "atoms_that_move_A": [["Al", 1.89], ["Al", 1.76], ["Al", 0.9]], "Al_at_the_top": {"height_A": 0.97, "neighbours_A": {"Ru": [2.43], "Al": [2.55, 2.65, 2.8, 2.84, 2.9, 2.93, 2.96, 3.01]}, "next_atom_beyond_those_A": 3.17, "Voronoi_volume_A3": 17.2}, "top_over_the_lowest_form_eV": {"r²SCAN": 1.5}}, {"hop": 3, "between_forms": ["D", "C"], "atoms_that_move_A": [["Al", 2.47], ["Al", 2.37], ["Ru", 1.01]], "Ru_at_the_top": {"height_A": 0.01, "neighbours_A": {"Al": [2.46, 2.46, 2.46, 2.51, 2.57, 2.6, 2.67, 2.75, 2.78, 2.79]}, "next_atom_beyond_those_A": 3.93, "Voronoi_volume_A3": 13.2}, "top_over_its_two_ends_eV": {"r²SCAN": [0.05, 0.52]}, "top_over_the_lowest_form_eV": {"r²SCAN": 1.51}}], "lowest_route_along_[001]": {"hops_in_a_repeat": 4, "repeat_A": {"[001]": 3.99, "[1-20]": 0.0}, "highest_hop": 1, "migration_barrier_eV": {"r²SCAN": 1.28, "PBEsol": 1.11, "RPBE": 1.03}}, "lowest_route_along_[1-20]": {"hops_in_a_repeat": 6, "repeat_A": {"[001]": 2.0, "[1-20]": 4.47}, "highest_hop": 3, "migration_barrier_eV": {"r²SCAN": 1.51, "PBEsol": 1.32, "RPBE": 1.19}}}], "result": {"in the perfect crystal": {"carried_in_r²SCAN_by": "Ru in place of Al, with one Al vacancy", "activation_energy_eV": {"r²SCAN": 2.84, "PBEsol": 2.66, "RPBE": 2.39}}, "along [001]": {"carried_in_r²SCAN_by": "Ru as an interstitial, or on a site beside an interstitial Al atom", "activation_energy_eV": {"r²SCAN": 1.28, "PBEsol": 1.11, "RPBE": 1.03}}, "along [1-20]": {"carried_in_r²SCAN_by": "Ru as an interstitial, or on a site beside an interstitial Al atom", "activation_energy_eV": {"r²SCAN": 1.51, "PBEsol": 1.32, "RPBE": 1.19}}, "segregation_energy_eV_negative_if_bound": {"r²SCAN": -0.58, "PBEsol": -0.6, "RPBE": -0.55}, "easiest_top_over_the_lowest_state_in_the_perfect_crystal_eV": {"r²SCAN": 0.71, "PBEsol": 0.51, "RPBE": 0.48}, "easiest_direction_less_the_perfect_crystal_eV": {"r²SCAN": -1.56, "PBEsol": -1.55, "RPBE": -1.36}, "agreement": "The methods agree on the sign. In r²SCAN, PBEsol and RPBE the activation energy is lower along the boundary. They span 0.20 eV, or 13% of the largest.", "with_the_segregation_energy_counted": {"about": "That difference plus the segregation energy is the change in the activation energy of the flux of Ru, while it's dilute and in equilibrium with the perfect crystal. A strongly bound one soon fills its sites, and then gains less.", "easiest_direction_less_the_perfect_crystal_eV": {"r²SCAN": -2.13, "PBEsol": -2.16, "RPBE": -1.9}, "agreement": "The methods agree on the sign. In r²SCAN, PBEsol and RPBE that flux has a lower activation energy along the boundary. They span 0.26 eV, or 12% of the largest."}, "log10_rates": {"about": "The common logarithm of (kT/h) exp(−E/kT), per second, with that activation energy as E. The prefactor is assumed, and entropies and correlation are left out, so it may be off by a few powers of ten.", "at_100_C": {"easiest direction": {"r²SCAN": -4.4, "PBEsol": -2.1, "RPBE": -1.0, "spread": 3.4}, "perfect crystal": {"r²SCAN": -25.5, "PBEsol": -23.0, "RPBE": -19.4, "spread": 6.1}}, "at_400_C": {"easiest direction": {"r²SCAN": 3.6, "PBEsol": 4.8, "RPBE": 5.4, "spread": 1.8}, "perfect crystal": {"r²SCAN": -8.1, "PBEsol": -6.8, "RPBE": -4.7, "spread": 3.4}}}}, "structures": {"of": "Ru as an interstitial, or on a site beside an interstitial Al atom, at the boundary, relaxed in r²SCAN", "cell_A": [[9.9866, 4.4662, 0.0], [0.0, 8.9323, 0.0], [0.0, 0.0, 29.5646]], "boundary_at_z_A": 14.78, "symbols": "Al Al Al Al Al Al Al Al Al Al Al Al Al Al Al Al Al Al Al Al Al Al Al Al Al Al Al Al Al Al Al Al Al Al Al Al Al Al Al Al Al Al Al Al Al Al Al Al Al Al Al Al Al Al Al Al Al Al Al Al Al Al Al Al Al Al Al Al Al Al Al Al Al Al Al Al Al Al Al Al Al Al Al Al Al Al Al Al Al Al Al Al Al Al Al Al Al Al Al Al Al Al Al Al Al Al Al Al Al Al Al Al Al Al Al Al Al Al Al Al Al Al Al Al Al Al Al Al Al Al Al Al Al Al Al Al Al Al Al Al Al Al Al Al Al Al Al Al Al Al Al Al Al Al Al Al Al Al Al Al Ru", "lowest_form_A": [[2.0, 0.94, 0.0], [2.0, 3.58, 1.27], [0.0, 1.78, 1.97], [0.0, 1.78, 27.6], [2.0, 3.58, 28.3], [4.0, 5.4, 0.0], [4.0, 8.05, 1.27], [2.0, 6.25, 1.97], [2.0, 6.25, 27.6], [4.0, 8.05, 28.3], [7.99, 5.4, 0.0], [7.99, 8.05, 1.27], [5.99, 6.25, 1.97], [5.99, 6.25, 27.6], [7.99, 8.05, 28.3], [5.99, 9.87, 0.0], [5.99, 12.52, 1.27], [4.0, 10.72, 1.97], [4.0, 10.72, 27.6], [5.99, 12.52, 28.3], [9.99, 9.87, 0.0], [9.99, 12.52, 1.27], [7.99, 10.72, 1.97], [7.99, 10.72, 27.6], [9.99, 12.52, 28.3], [2.0, 0.02, 2.9], [2.0, 2.66, 3.84], [-0.0, 0.89, 4.69], [-0.0, 3.56, 5.59], [2.0, 1.75, 6.48], [0.0, -0.04, 7.37], [0.0, 2.64, 8.27], [2.0, 0.83, 9.15], [2.0, 3.52, 10.02], [0.0, 1.73, 10.91], [0.01, 4.39, 11.88], [2.0, 2.66, 12.68], [-0.03, 0.8, 13.48], [0.17, 3.48, 14.8], [-0.13, 0.88, 16.08], [2.0, 2.78, 16.94], [0.0, 4.49, 17.7], [-0.01, 1.81, 18.66], [2.0, 3.61, 19.56], [2.0, 0.9, 20.39], [0.0, 2.7, 21.3], [0.0, 0.01, 22.2], [2.0, 1.79, 23.08], [-0.01, 3.59, 23.99], [-0.0, 0.9, 24.88], [2.0, 2.67, 25.73], [2.0, 0.02, 26.66], [4.0, 4.48, 2.9], [4.0, 7.12, 3.84], [1.99, 5.35, 4.68], [2.0, 8.02, 5.58], [4.0, 6.22, 6.48], [2.0, 4.43, 7.36], [2.0, 7.1, 8.26], [4.01, 5.3, 9.16], [4.01, 7.98, 10.04], [2.0, 6.2, 10.89], [2.0, 8.86, 11.83], [4.0, 7.09, 12.75], [2.0, 5.34, 13.5], [2.01, 7.87, 14.74], [2.0, 5.42, 16.07], [4.02, 7.16, 16.82], [2.0, 8.98, 17.61], [2.0, 6.3, 18.66], [3.99, 8.06, 19.51], [4.0, 5.37, 20.41], [2.0, 7.16, 21.3], [2.0, 4.48, 22.21], [3.99, 6.26, 23.09], [2.0, 8.05, 23.98], [1.99, 5.37, 24.88], [3.99, 7.14, 25.73], [3.99, 4.49, 26.67], [7.99, 4.49, 2.9], [7.98, 7.12, 3.84], [5.99, 5.35, 4.7], [5.99, 8.02, 5.58], [7.99, 6.22, 6.48], [5.99, 4.43, 7.38], [6.0, 7.11, 8.27], [7.99, 5.31, 9.16], [8.01, 7.98, 10.08], [6.01, 6.22, 10.92], [6.03, 8.86, 11.85], [8.01, 7.11, 12.85], [5.99, 5.32, 13.51], [6.0, 8.02, 14.78], [6.0, 5.41, 16.06], [7.99, 7.21, 16.74], [6.03, 8.94, 17.75], [6.0, 6.3, 18.66], [8.01, 8.05, 19.51], [7.99, 5.37, 20.41], [6.0, 7.16, 21.3], [5.99, 4.47, 22.19], [7.99, 6.26, 23.09], [5.99, 8.06, 23.99], [5.99, 5.37, 24.87], [7.99, 7.14, 25.73], [7.99, 4.49, 26.67], [5.99, 8.95, 2.9], [5.99, 11.59, 3.84], [3.99, 9.82, 4.69], [4.0, 12.49, 5.59], [5.99, 10.69, 6.48], [4.0, 8.89, 7.36], [4.0, 11.57, 8.27], [6.0, 9.77, 9.17], [5.98, 12.45, 10.08], [4.0, 10.66, 10.91], [3.99, 13.33, 11.88], [5.98, 11.57, 12.85], [4.04, 9.72, 13.48], [3.84, 12.42, 14.79], [4.13, 9.81, 16.09], [6.0, 11.67, 16.75], [4.0, 13.42, 17.7], [4.01, 10.74, 18.67], [5.98, 12.52, 19.51], [6.0, 9.84, 20.41], [3.99, 11.62, 21.3], [3.99, 8.94, 22.2], [5.99, 10.73, 23.09], [3.99, 12.52, 23.98], [3.99, 9.84, 24.87], [5.99, 11.6, 25.73], [5.99, 8.96, 26.67], [9.99, 8.95, 2.9], [9.98, 11.59, 3.84], [7.99, 9.81, 4.7], [7.99, 12.49, 5.59], [9.99, 10.69, 6.48], [7.99, 8.9, 7.38], [7.98, 11.58, 8.27], [9.98, 9.77, 9.16], [9.99, 12.44, 10.04], [7.98, 10.68, 10.92], [7.97, 13.33, 11.85], [9.99, 11.56, 12.75], [8.01, 9.78, 13.51], [8.0, 12.48, 14.78], [7.98, 9.87, 16.06], [9.97, 11.63, 16.82], [7.95, 13.42, 17.75], [7.98, 10.77, 18.66], [10.0, 12.52, 19.51], [9.99, 9.84, 20.41], [7.99, 11.63, 21.3], [7.99, 8.94, 22.19], [9.98, 10.73, 23.09], [7.99, 12.52, 23.98], [7.98, 9.84, 24.87], [9.98, 11.6, 25.73], [9.98, 8.95, 26.67], [2.0, 10.4, 14.86]], "top_of_the_easiest_route_A": [[2.0, 0.94, 0.0], [2.0, 3.58, 1.27], [0.0, 1.78, 1.97], [0.0, 1.78, 27.6], [2.0, 3.58, 28.3], [4.0, 5.4, 0.0], [4.0, 8.05, 1.27], [2.0, 6.25, 1.97], [2.0, 6.25, 27.6], [4.0, 8.05, 28.3], [7.99, 5.4, 0.0], [7.99, 8.05, 1.27], [5.99, 6.25, 1.97], [5.99, 6.25, 27.6], [7.99, 8.05, 28.3], [5.99, 9.87, 0.0], [5.99, 12.52, 1.27], [4.0, 10.72, 1.97], [4.0, 10.72, 27.6], [5.99, 12.52, 28.3], [9.99, 9.87, 0.0], [9.99, 12.52, 1.27], [7.99, 10.72, 1.97], [7.99, 10.72, 27.6], [9.99, 12.52, 28.3], [1.99, -0.01, 2.9], [1.98, 2.62, 3.84], [-0.03, 0.83, 4.69], [-0.03, 3.49, 5.59], [1.96, 1.68, 6.48], [-0.04, -0.13, 7.38], [-0.04, 2.53, 8.25], [1.95, 0.72, 9.18], [1.94, 3.38, 10.09], [-0.03, 1.61, 10.91], [-0.06, 4.21, 11.82], [1.98, 2.16, 13.78], [-0.23, 0.63, 13.48], [-0.27, 3.5, 14.7], [0.2, 1.08, 15.99], [1.99, 3.02, 16.75], [0.12, 4.66, 17.74], [0.07, 1.97, 18.62], [2.1, 3.72, 19.49], [2.08, 1.04, 20.37], [0.06, 2.8, 21.28], [0.05, 0.11, 22.18], [2.04, 1.88, 23.07], [0.03, 3.66, 23.98], [0.02, 0.96, 24.87], [2.02, 2.71, 25.72], [2.0, 0.05, 26.67], [3.98, 4.46, 2.9], [3.97, 7.09, 3.84], [1.98, 5.3, 4.7], [1.97, 7.96, 5.6], [3.95, 6.14, 6.49], [1.96, 4.33, 7.39], [1.94, 7.0, 8.29], [3.93, 5.18, 9.17], [3.92, 7.82, 10.09], [1.93, 6.04, 10.97], [1.89, 8.72, 11.9], [3.89, 6.8, 12.8], [1.89, 4.93, 13.54], [1.92, 8.12, 14.76], [2.16, 5.68, 16.02], [4.11, 7.59, 16.57], [2.06, 9.08, 17.74], [2.09, 6.47, 18.63], [4.08, 8.21, 19.48], [4.06, 5.52, 20.4], [2.05, 7.28, 21.29], [2.05, 4.57, 22.18], [4.03, 6.35, 23.08], [2.03, 8.12, 23.97], [2.02, 5.42, 24.87], [4.01, 7.18, 25.72], [4.0, 4.5, 26.66], [7.98, 4.46, 2.9], [7.97, 7.08, 3.84], [5.96, 5.3, 4.69], [5.96, 7.96, 5.59], [7.96, 6.14, 6.48], [5.95, 4.34, 7.37], [5.94, 6.99, 8.27], [7.95, 5.18, 9.16], [7.94, 7.84, 10.01], [5.91, 6.02, 10.9], [5.95, 8.67, 11.78], [7.94, 6.93, 12.65], [5.97, 5.09, 13.48], [6.14, 7.64, 14.53], [6.02, 5.47, 16.06], [8.05, 7.28, 16.8], [6.1, 9.13, 17.7], [6.04, 6.45, 18.61], [8.06, 8.2, 19.5], [8.04, 5.5, 20.39], [6.05, 7.28, 21.28], [6.04, 4.58, 22.21], [8.03, 6.35, 23.07], [6.02, 8.12, 23.97], [6.01, 5.42, 24.88], [8.0, 7.18, 25.73], [8.0, 4.51, 26.67], [5.98, 8.93, 2.9], [5.97, 11.56, 3.84], [3.97, 9.76, 4.69], [3.96, 12.42, 5.6], [5.95, 10.61, 6.48], [3.95, 8.8, 7.38], [3.94, 11.46, 8.27], [5.92, 9.65, 9.16], [5.91, 12.3, 10.02], [3.87, 10.5, 11.0], [3.88, 13.07, 11.93], [5.94, 11.39, 12.67], [3.99, 9.34, 13.48], [4.09, 12.56, 14.99], [5.77, 10.25, 15.11], [6.15, 11.89, 17.03], [4.06, 13.63, 17.74], [4.02, 10.88, 18.42], [6.05, 12.67, 19.58], [6.03, 9.98, 20.36], [4.05, 11.73, 21.26], [4.04, 9.04, 22.17], [6.03, 10.81, 23.08], [4.02, 12.58, 23.96], [4.02, 9.89, 24.86], [6.01, 11.64, 25.72], [6.0, 8.97, 26.66], [9.98, 8.93, 2.9], [9.97, 11.55, 3.84], [7.96, 9.76, 4.68], [7.96, 12.43, 5.59], [9.96, 10.61, 6.48], [7.94, 8.81, 7.36], [7.94, 11.46, 8.27], [9.94, 9.66, 9.15], [9.94, 12.31, 10.07], [7.95, 10.51, 10.91], [7.91, 13.14, 11.79], [9.93, 11.37, 12.84], [7.91, 9.63, 13.48], [7.87, 12.36, 14.76], [8.2, 9.93, 16.08], [10.03, 11.81, 16.76], [8.11, 13.58, 17.71], [8.1, 10.9, 18.7], [10.05, 12.66, 19.51], [10.07, 9.95, 20.4], [8.05, 11.75, 21.31], [8.04, 9.04, 22.18], [10.03, 10.8, 23.08], [8.02, 12.59, 23.99], [8.01, 9.89, 24.87], [10.01, 11.64, 25.72], [10.0, 8.97, 26.67], [3.33, 10.11, 15.79]]}, "notes_on_the_results": {"doubts": ["For Ru in place of Al, with one Al vacancy, at the boundary: its highest hop along [1-20] moves 7 atoms at once, by 9.1 Å in all, in a cell only 8.9 Å wide, so its barrier may depend on that width.", "For Ru as an interstitial, or on a site beside an interstitial Al atom, at the boundary: at its highest point along [001] the two sides have sheared by 0.5 Å, which one defect couldn't do to a wide boundary, so that barrier may depend on the cell's width.", "For Ru as an interstitial, or on a site beside an interstitial Al atom, at the boundary: at its highest point along [1-20] the two sides have sheared by 0.7 Å, which one defect couldn't do to a wide boundary, so that barrier may depend on the cell's width."]}, "run_times": ["search for forms and paths on the learned potential PET-MAD, 41 runs (107 to 161 atoms): 1 to 5,681 s each on 8 vCPUs (AMD EPYC 9755).", "search for forms and paths on the learned potential PET-MAD, 2 runs (159 to 161 atoms): 11,310 to 12,360 s each on 16 vCPUs (AMD EPYC 9755).", "force constants on the learned potential PET-MAD, from which DFT's optimiser starts, 20 runs (159 to 161 atoms): 61 to 460 s each on 8 vCPUs (AMD EPYC 9755).", "r²SCAN relaxations of forms, paths and saddles in the DFT code, 30 runs (159 to 161 atoms): 8 to 153 s each on one H100.", "r²SCAN single point, with a search for lower electronic states, in the DFT code, 27 runs (107 to 161 atoms): 15 to 33 s each on one H100.", "PBEsol stresses of the perfect crystal, for its lattice, in the DFT code (1 atoms): 4 s on 16 vCPUs (AMD EPYC).", "PBEsol single point, with a search for lower electronic states, in the DFT code, 15 runs (107 to 161 atoms): 13 to 25 s each on one H100.", "RPBE stresses of the perfect crystal, for its lattice, in the DFT code (1 atoms): 4 s on 16 vCPUs (AMD EPYC).", "RPBE single point, with a search for lower electronic states, in the DFT code, 15 runs (107 to 161 atoms): 12 to 27 s each on one H100.", "PBEsol single point, with a search for lower electronic states, in the DFT code (160 atoms): 141 s on 16 vCPUs (AMD EPYC).", "RPBE single point, with a search for lower electronic states, in the DFT code (160 atoms): 135 s on 16 vCPUs (AMD EPYC).", "r²SCAN relaxations of forms, paths and saddles in the DFT code, 17 runs (107 to 109 atoms): 55 to 2,113 s each on 8 vCPUs (AMD EPYC 9755).", "r²SCAN single point, with a search for lower electronic states, in the DFT code (108 atoms): 103 s on 8 vCPUs (AMD EPYC).", "PBEsol single point, with a search for lower electronic states, in the DFT code (108 atoms): 45 s on 8 vCPUs (AMD EPYC).", "RPBE single point, with a search for lower electronic states, in the DFT code (108 atoms): 45 s on 8 vCPUs (AMD EPYC)."]}